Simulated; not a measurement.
{"formula": "SrV2O6", "space_group": "C2/m", "property": "band gap under pressure", "method": {"name": "r²SCAN, from cells of slightly less and more volume with the shape and atoms relaxed, at 0 K", "program": "dft", "known_error": "In our tests of r²SCAN on nine mostly stiff crystals without moments, the gap's dE/d ln V was on average 1.0 eV from the measured one and its dE/dP 7 meV per GPa, though a soft crystal's error per GPa can be many times that."}, "notes": ["The remaining notes are on the crystal's structure and ground state.", "In our tests on thirteen oxides of pentavalent V, the gap in r²SCAN was from 13% narrower than the measured one to 30% wider, and more often wider."], "caution": "Some of these results are doubtful; see the notes after them.", "values": {"gap_slope_with_pressure_meV_per_GPa": 22.6, "gap_slope_with_log_volume_eV": -0.33, "least_direct_gap_slope_with_log_volume_eV": null, "hydrostatic_bulk_modulus_GPa": 14.5}, "structure": {"cell": {"a": 10.538, "b": 3.704, "c": 7.284, "beta": 103.29}, "sites": [["Sr", "2a", 0, 0, 0], ["V", "4i", 0.2357, 0, 0.6637], ["O", "4i", 0.0947, 0, 0.717], ["O", "4i", 0.2465, 0, 0.3983], ["O", "4i", 0.3529, 0, 0.8632]], "relaxed_in": "r²SCAN", "starting_structure": "a calculated one from the Open Quantum Materials Database"}, "ground_state": {"method": "r²SCAN", "program": "dft", "energy_above_hull_meV_per_atom": 18, "band_gap_eV": 3.27, "magnetic_order": "none"}, "notes_on_the_results": {"notes": ["With 2% less and more volume (steps of 0.02 in ln V), and the shape and atoms relaxed, the pressure changes by +0.35 and −0.23 GPa, which is a bulk modulus of 14.5 GPa. Each 1% of volume changes a by 0.83%, b by 0.04% and c by 0.06%, and the angles too.", "The r²SCAN gap changes by +6 meV when squeezed and by −7 meV when stretched, so dE/d ln V is −0.33 eV and dE/dP is 22.6 meV per GPa.", "The least direct gap changes by −10 meV when squeezed and by 0 meV when stretched. Those make no single slope. The squeezed side alone gives a dE/d ln V of 0.52 eV and the stretched side −0.02, and neither counts as a result.", "A slope of under 1 eV in the volume is within the method's error, so even its sign is unsure.", "The remaining notes are on the crystal's structure and ground state.", "The crystal lies 18 meV per atom above another structure of this formula, a measured one (COD 1540209) in space group Pnma."]}, "run_times": {"this_property": ["r²SCAN relaxation in a fixed cell, 9 runs (9 atoms, 300 k-points): from 12 s (5 steps) to 30 s (6 steps) on 16 vCPUs (Intel Xeon), summing to 3.0 min.", "r²SCAN single point with band energies, 3 runs (9 atoms, 72 k-points): from 15 s to 17 s (both of those: bands at 67 k-points) on 4 vCPUs (Intel Xeon), summing to 47 s.", "Together these used 51 vCPU-minutes."]}}